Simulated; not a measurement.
{"formula": "C12H6N4O2Zn", "space_group": "Pc", "property": "Bader charges", "method": {"name": "r²SCAN+rVV10, with Bader's analysis of the density", "program": "our DFT code", "known_error": "In our tests on over 100 crystals, our DFT code's and VASP's mean charges of an element differed by 0.01 e in the median, and by about 0.3 e at most, in perchlorates, where our DFT code's match a calculation with all the electrons."}, "notes": ["Sites are numbered by element in the order of the structure's list, and are given only where an element's atoms differ by 0.05 e or more.", "A Bader charge is not an oxidation state: in a salt it's usually smaller, and in an alloy it also counts how the atoms share the space.", "Our own script averages the atoms' charges, and gives any maximum of the density on a bond between two like atoms of a non-metal or metalloid to those atoms.", "The remaining notes are on the crystal's structure and ground state.", "The gap in r²SCAN+rVV10 is typically 20 to 30% too narrow, by our tests."], "values": {"mean_charges_e": {"Zn": 1.34, "C": 0.22, "O": -1.26, "N": -0.47, "H": 0.08}, "charges_of_unlike_sites_e": {"C1": 1.04, "C2": -0.02, "C3": -0.02, "C4": 0.02, "C5": -0.01, "C6": -0.01, "C7": -0.03, "C8": -0.01, "C9": -0.01, "C10": -0.02, "C11": -0.02, "C12": 1.68, "N1": -0.09, "N2": -0.1, "N3": -0.83, "N4": -0.84}, "mean_basin_volumes_Å3": {"Zn": 10.5, "C": 9.9, "O": 15.5, "N": 13.5, "H": 6.6}}, "structure": {"cell": {"a": 4.766, "b": 10.628, "c": 10.413, "beta": 100.11}, "sites": [["Zn", "2a", -0.0048, 0.1453, -0.0009], ["C", "2a", 0.0223, 0.041, 0.7297], ["C", "2a", 0.0879, 0.7317, 0.2223], ["C", "2a", 0.1439, 0.5015, 0.2208], ["C", "2a", 0.1538, 0.1503, 0.6805], ["C", "2a", 0.2046, 0.3774, 0.6764], ["C", "2a", 0.2509, 0.3965, 0.1707], ["C", "2a", 0.3404, 0.1382, 0.5892], ["C", "2a", 0.3864, 0.6348, 0.0817], ["C", "2a", 0.4247, 0.4079, 0.0743], ["C", "2a", 0.4509, 0.2434, 0.5403], ["C", "2a", 0.4966, 0.475, 0.5332], ["C", "2a", 0.5352, 0.2932, 0.0195], ["O", "2a", 0.398, 0.1908, 0.0115], ["O", "2a", 0.7757, 0.301, 0.9837], ["N", "2a", 0.8126, 0.0776, 0.3524], ["N", "2a", 0.83, 0.1407, 0.2488], ["N", "2a", 0.9311, 0.0364, 0.8442], ["N", "2a", 0.9605, 0.0691, 0.1692], ["H", "2a", 0.0107, 0.4934, 0.2949], ["H", "2a", 0.2059, 0.3041, 0.2061], ["H", "2a", 0.3986, 0.0457, 0.5583], ["H", "2a", 0.5924, 0.233, 0.4701], ["H", "2a", 0.6355, 0.4672, 0.4616], ["H", "2a", 0.9368, 0.2796, 0.788]], "relaxed_in": "r²SCAN+rVV10", "starting_structure": "a measured one from the Crystallography Open Database"}, "ground_state": {"method": "r²SCAN+rVV10", "program": "our DFT code", "energy_above_hull_meV_per_atom": 232, "magnetic_order": "none"}, "notes_on_the_results": {"notes": ["The basins leave out 2% of the cell, where the density is under 0.001 electrons per bohr³."]}, "run_times": {"this_property": ["Our DFT code, r²SCAN+rVV10 single point with Bader charges (50 atoms, 84 k-points): 57 s on 16 vCPUs (AMD EPYC)."]}}